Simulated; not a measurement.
{"formula": "KEr2Cu3Se5", "space_group": "Cmcm", "property": "band gap", "method": {"name": "HSE06, without phonons or spin–orbit coupling", "program": "our DFT code", "known_error": "In our tests on 80 compounds of Cu or Ag, HSE06 missed the measured gap by 0.35 eV on average, and was usually too narrow."}, "notes": ["Real 4f levels can lie within the gap, and absorb light below it.", "Coordinates of k are in the reciprocal axes of the conventional cell.", "The remaining notes are on the crystal's structure and ground state.", "Er is calculated as trivalent, with its 4f electrons held in the core, so their moment and levels are left out. Its PAW file is pslibrary's, regenerated with an added f projector that was set by agreement with VASP."], "values": {"band_gap_eV": 1.95, "gap_type": "indirect", "valence_top_at": "Γ", "conduction_bottom_at": "zone-boundary point k = (0, 1, 0)", "least_direct_gap_eV": 2.15, "least_direct_gap_at": "zone-boundary point k = (0, 1, 0)"}, "structure": {"cell": {"a": 4.073, "b": 14.288, "c": 16.816}, "sites": [["K", "4c", 0, 0.0616, 0.25], ["Er", "8f", 0, 0.1927, 0.5935], ["Cu", "4c", 0, 0.34, 0.25], ["Cu", "8f", 0, 0.4166, 0.5284], ["Se", "4c", 0, 0.7493, 0.25], ["Se", "8f", 0, 0.1651, 0.0711], ["Se", "8f", 0, 0.4401, 0.1194]], "relaxed_in": "r²SCAN", "starting_structure": "a calculated one from the Materials Project"}, "ground_state": {"method": "r²SCAN", "program": "our DFT code", "energy_above_hull_meV_per_atom": 9, "band_gap_eV": 1.36, "magnetic_order_without_4f_moments": "none"}, "run_times": {"this_property": ["Our DFT code, HSE06 single point with band energies (22 atoms, 40 k-points, bands at 3 k-points): 6.4 min on 32 vCPUs (AMD EPYC)."]}}